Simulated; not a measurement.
{"formula": "LaRhF6", "space_group": "R-3", "property": "surface energy and band edges", "of": {"face": "(1 0 -1 1)", "termination": "half a plane of La, with F at 0.52 Å beneath it as cut"}, "method": {"name": "r²SCAN on a slab", "program": "dft"}, "notes": ["The cut leaves half of one plane on each side, and a face that ends in a whole plane can have very different values.", "The cut breaks 10.7 La–F (2.35 Å) bonds per nm², for the two new faces together.", "The slab is bare and stoichiometric. A learned potential (PET-OMat) chose its cut and starting positions, from which r²SCAN relaxed it, with its middle held.", "The remaining notes are on the crystal's structure and ground state.", "In our tests on compounds of Rh, Ir, Pd, Pt or Au with oxygen or a halogen, the gap in r²SCAN was typically 30 to 50% narrower than HSE06's, which may itself be too wide."], "caution": "Some of these results are doubtful; see the notes after them.", "values": {"surface_energy_J_per_m2": null, "ionisation_energy_eV": null, "electron_affinity_eV": null}, "structure": {"cell": {"a": 5.312, "c": 15.216}, "sites": [["La", "3a", 0, 0, 0], ["Rh", "3b", 0, 0, 0.5], ["F", "18f", 0.0406, 0.3617, 0.2439]], "relaxed_in": "r²SCAN", "starting_structure": "a calculated one, made by putting other elements into a structure from the Materials Project or the Crystallography Open Database and relaxing it with the learned potential PET-OMat", "slab": {"atoms": 48, "thickness_A": 13.2, "surface_cell": {"a": 5.93, "b": 9.57, "gamma": 97.0}}}, "ground_state": {"method": "r²SCAN", "program": "dft", "energy_above_hull_meV_per_atom": 91, "magnetic_order": "none"}, "notes_on_the_results": {"notes": ["More than 3.5 Å below the face, neighbouring atoms move 1.3 Å against each other as the slab relaxes, so it may no longer be a piece of this crystal. So its figures are unreliable, and none is given as a value."], "on_the_method": {"known_error": "None applies, since it gives no value."}}, "run_times": {"this_property": ["The learned potential PET-OMat, first guess at the structure, which DFT may not use (8 atoms): 12 s on 4 vCPUs (AMD EPYC).", "The learned potential PET-OMat, screening and relaxations of candidate slabs, 3 runs (at most 128 atoms): from 2.0 min (1 face) to 12 min (14 faces) on 16 vCPUs, summing to 16 min.", "r²SCAN relaxation in a fixed cell (24 atoms, 12 k-points, cell with vacuum, 10 steps): 45 s on 4 vCPUs (Intel Xeon 6975P-C).", "r²SCAN relaxation in a fixed cell, 5 runs (cell with vacuum): from 28 s (48 atoms, 8 k-points, 8 steps) to 2.2 min (48 atoms, 8 k-points, 19 steps) on 16 vCPUs, summing to 6.3 min.", "r²SCAN single point, 5 runs: from 6 s (8 atoms, 112 k-points) to 25 s (24 atoms, 16 k-points, cell with vacuum) on 4 vCPUs, summing to 59 s.", "r²SCAN single point, 6 runs: from 10 s (16 atoms, 168 k-points) to 48 s (64 atoms, 24 k-points, cell with vacuum) on 16 vCPUs, summing to 2.2 min.", "r²SCAN single point with band energies, 2 runs (cell with vacuum): 41 s (40 atoms, 16 k-points, bands at 38 k-points) and 82 s (64 atoms, 24 k-points, bands at 22 k-points) on 16 vCPUs.", "r²SCAN single point with band energies, 2 runs (8 atoms, bands at 1 k-point): 3 s (81 k-points) and 3 s (4×4×4 k-mesh) on 4 vCPUs (AMD EPYC).", "HSE06 single point with band energies (8 atoms, 81 k-points, bands at 5 k-points): 13 s on 16 vCPUs (AMD EPYC).", "HSE06 single point (24 atoms, 9 k-points, cell with vacuum): 19 s on 16 vCPUs (AMD EPYC).", "Together these used 7.4 vCPU-hours.", "These runs were for 4 cuts of its faces together."]}}